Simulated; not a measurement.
{"formula": "ZnCr2O4", "space_group": "Fd-3m", "property": "each d shell's own U and V, and the gap and moments with them", "method": {"name": "linear response for U and V in r²SCAN, starting from the crystal as relaxed in r²SCAN+U (U = 1 eV on Cr)", "program": "dft", "settings": {"element": "Cr"}, "run_in": "r²SCAN+U+V", "as_run": ["The DFT code calculated U and V by linear response in r²SCAN, from small finite shifts of the levels, in the ground state's magnetic order and with no atom moved, and repeated that until they were self-consistent."], "by_quantity": ["band gap, spin moment of Cr: r²SCAN with its own U and V"], "in_general": "U, the repulsion within a d shell, and V, that with the ligands' p shells, come from their occupations' response to shifted levels, self-consistently in r²SCAN, on the ground state's structure and magnetic order. A U belongs to its functional and orbitals, here the 2+ ions'. Gaps missed measured ones by 0.4 eV on average in chlorides, bromides and chalcogenides, and 1 in oxides. MnF₂'s is over 3 eV too narrow. The DFT code calculates the states, their responses and each U and V. Our own scripts take means, gaps and orbitals' shares from its outputs, and the middle of any V that it gives only as a range.", "caveats": ["U and V are calculated, but the orbitals on which they act were chosen here partly for giving gaps nearer to some measured ones, perhaps including this crystal's."]}, "notes": ["The DFT code calculated U and V by linear response in r²SCAN, from small finite shifts of the levels, in the ground state's magnetic order and with no atom moved, and repeated that until they were self-consistent."], "values": {"mean_U_by_linear_response_in_r²SCAN_in_eV": 5.88, "mean_V_to_the_ligands_by_linear_response_in_r²SCAN_in_eV": 0.99, "band_gap_by_r²SCAN+U+V_in_eV": 4.91, "band_gap_by_r²SCAN+U_with_its_own_U_and_no_V_in_eV": 4.64, "largest_moment_of_an_atom_by_r²SCAN+U+V_in_μB": 2.5}, "structure": {"origin_choice": 2, "cell": {"a": 8.33}, "sites": [["Zn", "8a", 0.125, 0.125, 0.125], ["Cr", "16d", 0.5, 0.5, 0.5], ["O", "32e", 0.2611, 0.2611, 0.2611]], "relaxed_in": "r²SCAN+U (U = 1 eV on Cr)", "starting_structure": "a measured one from the Crystallography Open Database"}, "notes_on_the_results": {"notes": ["U: Cr 5.88 eV. V: Cr–O 0.99 eV at 1.99 Å.", "Raising the d levels of one Cr atom drives electrons out of its shell at 0.167 per eV with the potential held, and at 0.0879 once the other electrons have responded. U is roughly the difference of those two rates' reciprocals.", "Occupations of the natural d orbitals, out of 1: Cr, 4.04 electrons, majority 1.00 × 3, 0.26 × 2 and minority 0.19 × 2, 0.05 × 3.", "Band gap: U and V give 4.91 eV, the same U alone gives 4.64 eV, and plain r²SCAN gives 2.63 eV.", "Moments within atomic spheres, with U and V, with the same U alone and with neither, in turn: Cr 2.50, 2.52 and 2.41 μB.", "Within 0.3 eV of the k-mesh's band edges, the valence band is 78% O p and 11% Cr d, and the conduction band 54% Cr d, 9% O p and 37% other orbitals. Here d is counted on the 2+ ions' orbitals, and the other orbitals are all the rest, such as s bands and the other cations' empty shells. So large a U sinks the filled d levels too far: the top came out mostly O p even in oxides whose real top is a 3d shell's, such as LiCoO₂, so this can't show whether the real top is d or p."]}, "run_times": {"this_calculation": ["r²SCAN+U+V self-consistent Hubbard parameters by finite-difference linear response in the cell and a supercell, with ground states and bands (224 atoms, 1 k-point, spin-polarised): 34 min on 60 vCPUs (AMD EPYC)."]}}